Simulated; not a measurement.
{"formula": "VFe14Ga", "space_group": "Cmmm", "property": "magnetic ground state among collinear orders", "method": {"name": "r²SCAN", "program": "dft", "known_error": "On metals of V to Ni other than oxides and halides in our tests, it told rightly whether a magnet has a net moment or is an antiferromagnet in 82 of 96, made strong magnets' net moments 14% too large on average, and gave moments to 13 of 22 that have no magnetic order. Its competing phases and elements may have used any of our builds. Put on one zero, their energies agreed within 0.13 meV per atom in nine of ten, but about one magnetic run in fifty ended in another state."}, "notes": ["The moments are spins alone, and a site's is that within a sphere whose radius is about 0.4 of its atom's shortest bond.", "A label such as Fe1 counts that element's sites, in the structure's order.", "Moments that are too large can reverse the polarisation's sign, as they do in iron.", "r²SCAN puts the magnetic metals Cr, Fe and Co too low in energy beside many of their compounds, so one that has been made can seem unstable, most of all where that element is among its competing phases.", "In our tests r²SCAN made most magnetic metals' net moments too large, a few by over half. A weak moment can be several times too large, and even a large one may not be real."], "caution": "Some of these results are doubtful; see the notes after them.", "values": {"magnetic_order": "ferrimagnetic", "kind_of_order_is_decided_in_this_method": true, "net_moment_μB_per_formula_unit": 33.91, "magnetisation_T": 2.07, "site_moments_μB": {"V": -1.78, "Fe1": 2.83, "Fe2": 2.73, "Fe3": 2.57, "Fe4": 2.79, "Fe5": 2.74, "Fe6": 2.7, "Ga": -0.09}, "spin_polarisation_at_fermi_level_percent": -23, "list_of_orders": [{"order": "the ground state's order (spins opposed in none of the Fe2–Fe6 pairs at 2.45 Å, none of the Fe1–Fe6 pairs at 2.48 Å, none of the Fe4–Fe5 pairs at 2.49 Å, all of the Fe3–V pairs at 2.49 Å and none of the Fe3–Fe5 pairs at 2.49 Å)", "energy_meV_per_magnetic_atom": 0}, {"order": "spins opposed in all of the Fe2–Fe6 pairs at 2.45 Å, none of the Fe1–Fe6 pairs at 2.48 Å, none of the Fe4–Fe5 pairs at 2.49 Å, all of the Fe3–V pairs at 2.49 Å and none of the Fe3–Fe5 pairs at 2.49 Å", "energy_meV_per_magnetic_atom": 97}, {"order": "spins opposed in none of the Fe2–Fe6 pairs at 2.45 Å, all of the Fe1–Fe6 pairs at 2.48 Å, none of the Fe4–Fe5 pairs at 2.49 Å, all of the Fe3–V pairs at 2.49 Å and none of the Fe3–Fe5 pairs at 2.49 Å", "energy_meV_per_magnetic_atom": 107}]}, "structure": {"cell": {"a": 5.825, "b": 8.094, "c": 8.091}, "sites": [["V", "2a", 0, 0, 0], ["Fe", "2c", 0.5, 0, 0.5], ["Fe", "2d", 0, 0, 0.5], ["Fe", "4e", 0.25, 0.25, 0], ["Fe", "4f", 0.25, 0.25, 0.5], ["Fe", "8n", 0, 0.2524, 0.2501], ["Fe", "8o", 0.2464, 0, 0.2543], ["Ga", "2b", 0.5, 0, 0]], "relaxed_in": "r²SCAN", "starting_structure": "a calculated one from the Alexandria database"}, "ground_state": {"method": "r²SCAN", "program": "dft", "energy_above_hull_meV_per_atom": 11}, "notes_on_the_results": {"notes": ["By their coarse meshes of k-points, the list's energies can be several meV off.", "The polarisation is averaged over about 0.1 eV, and is negative since it favours the minority spin.", "Spins are parallel out to 2.48 Å, and opposed in all of the Fe3–V pairs at 2.49 Å and in none of the Fe5–Fe6 pairs at 2.49 Å.", "This is the lowest state found from 88 collinear starts. The list's distances and energies, per V or Fe atom, are from rougher runs with fewer k-points, on the structure relaxed from parallel spins. Some spins of a parallel start turned over by themselves, so there is no relaxed parallel state to compare with. The list leaves out further states, from +141 up."]}}